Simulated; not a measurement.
{"formula": "Tl3Pu2HfS6", "space_group": "C2/m", "property": "orbital make-up of the electronic states", "method": {"name": "r²SCAN+rVV10, with Löwdin's projections of the states", "program": "our DFT code", "known_error": "In our tests on 61 crystals, our DFT code and VASP agreed within 0.05 eV on a centre and 1 point on a share nine times in ten, but another choice of orbitals often changes a share by 10 to 60% of itself, and typically moves a centre by 0.1 eV, or by 0.3 for an early metal's d and 0.7 for a metal's p."}, "notes": ["Our DFT code projects the states on free atoms' orbitals, made orthogonal by Löwdin's method, and our own script averages over energy, so counts and shares are approximate.", "A shell's centre is the mean energy of the middle 80% of its filled states, over all its element's atoms, and its marks are the means around their 10% and 90% points. Its count includes its share of the bonds, so a formally empty shell has one too.", "In reality the 5f states of Pu are much changed by spin–orbit coupling and by correlation, which are left out, so their figures are only a rough guide.", "Densities of states are of both spins, and are converged to about 5%, except beside narrow peaks and in dips. Those at the Fermi level are averaged over about 0.1 eV, so beside a steep edge they take in its tail.", "The rest of the states lies in shells that aren't named, such as most elements' outer s, or in no orbital, as between the atoms. Most metals' empty p shells aren't projected on, so their neighbours' counts and shares take in part of that weight.", "The d shell of Pu is wide enough to take in part of the neighbours' states, so its weight in the filled states and at the Fermi level can be too high.", "These states are calculated without spin–orbit coupling, which would split Hf 5d and Tl 6p.", "The remaining notes are on the crystal's structure and ground state.", "A partly filled 5f shell has several states in r²SCAN, and a calculation can end in one that is up to 0.1 eV per atom above the lowest, with another gap and another ranking of the magnetic orders. In our tests, r²SCAN's volumes for metals with moments on plutonium ran from 6% too small to 10% too large.", "The ground state's moments on plutonium are the spins alone, without the orbital moments that spin–orbit coupling brings. The real moments on plutonium, and their order, may be quite different, and in many such metals they vanish.", "DFT can miss strong correlation in the 5f bands of plutonium, so the real states at the Fermi level may be quite different.", "r²SCAN+rVV10 can give a metal moments that are too large, or that the real one lacks, and can choose the wrong order."], "caution": "The crystal's structure or ground state is in some doubt; see the notes after the results.", "structure": {"cell": {"a": 6.896, "b": 11.963, "c": 7.745, "beta": 107.17}, "sites": [["Tl", "2a", 0, 0, 0], ["Tl", "4g", 0, 0.3272, 0], ["Pu", "4h", 0, 0.1653, 0.5], ["Hf", "2d", 0, 0.5, 0.5], ["S", "4i", 0.2615, 0, 0.7046], ["S", "8j", 0.2187, 0.3465, 0.6953]], "relaxed_in": "r²SCAN+rVV10", "starting_structure": "a calculated one from the Alexandria database"}, "values": {"filled_shells": {"Tl 6s": {"electrons_per_atom": 1.8, "centre_eV": -5.99, "lower_mark_eV": -7.8, "upper_mark_eV": -2.8}, "Tl 6p": {"electrons_per_atom": 0.9, "centre_eV": null, "lower_mark_eV": null, "upper_mark_eV": -2.8}, "Pu 6d": {"electrons_per_atom": 1.9, "centre_eV": null, "lower_mark_eV": null, "upper_mark_eV": -2.7}, "Pu 5f": {"electrons_per_atom": 5.5, "centre_eV": -0.93, "lower_mark_eV": -2.4, "upper_mark_eV": -0.4}, "Hf 5d": {"electrons_per_atom": 2.6, "centre_eV": null, "lower_mark_eV": null, "upper_mark_eV": -2.2}, "S 3p": {"electrons_per_atom": 4.5, "centre_eV": -4.13, "lower_mark_eV": -5.9, "upper_mark_eV": -2.8}}, "states_at_the_fermi_level_per_eV_per_atom": 0.5, "mean_states_per_eV_per_atom_in_ranges_from_the_fermi_level": {"−1.5 to 0 eV": 0.55, "−0.3 to 0 eV": 0.27, "0 to 0.3 eV": 0.52, "0 to 1.5 eV": 0.74}, "shares_at_the_fermi_level_percent": {"Pu 5f": 74, "Hf 5d": 9, "Pu 6d": 7, "Tl 6p": 4, "S 3p": 4, "the rest": 3}, "states_at_the_fermi_level_per_eV_per_atom_of_its_element": {"Tl 6s": 0.003, "Tl 6p": 0.075, "Pu 6d": 0.21, "Pu 5f": 2.24, "Hf 5d": 0.52, "S 3p": 0.037}}, "ground_state": {"method": "r²SCAN+rVV10", "program": "our DFT code", "energy_above_hull_meV_per_atom": 47, "magnetic_order": "ferromagnetic", "kind_of_order_is_decided_in_this_method": false}, "notes_on_the_results": {"notes": ["Part of Tl 6p lies far down, among the s bands, which pull its lower mark down to −13.9 eV, and can pull its centre too, which comes out at −6.09 eV, so neither is given as a value.", "Part of Pu 6d lies far down, among the s bands, which pull its lower mark down to −14.1 eV, and can pull its centre too, which comes out at −6.33 eV, so neither is given as a value.", "Part of Hf 5d lies far down, among the s bands, which pull its lower mark down to −12.2 eV, and can pull its centre too, which comes out at −5.07 eV, so neither is given as a value.", "Energies are from the Fermi level, and states are counted down to −12 eV, or −17 for Tl 6s, Tl 6p, Pu 6d, Hf 5d and S 3p. A shell may have gaps between its marks, so its centre is a mean and needn't be a level. Weight in a distant band can pull a mark far out, and the centre too.", "Within 1.5 eV of the Fermi level the density of states, per eV and atom and averaged over about 0.1 eV, is highest (1.47) at −0.60 eV. It stays above half of that from −0.72 to −0.48 eV. Within 1.5 eV of the Fermi level it is lowest (0.030) at −0.30 eV.", "The remaining notes are on the crystal's structure and ground state.", "The magnetic order is undecided, since the lowest states are too close to rank with confidence."]}, "run_times": {"this_property": ["Our DFT code, r²SCAN+rVV10 single point with density of states (12 atoms, 180 k-points, 1,296-point k-mesh for the density of states, spin-polarised): 8.0 min on 16 vCPUs (Intel Xeon)."]}}